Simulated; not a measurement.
{"formula": "Zn4Se3S", "space_group": "R3m", "property": "point defect", "of": {"defect": "S vacancy"}, "method": {"name": "DD-RSH-CAM supercell at one k-point, with the atoms held where r²SCAN left them after a search in PBEsol, and corrected for its size", "program": "VASP 6.6.1, with our DFT code for the band gap and the permittivities, and pydefect 0.10.1 for the correction", "known_error": "Seven anion vacancies' levels were 0.2 eV from measured ones on average."}, "notes": ["Charges from +2 to −2 were calculated, in a supercell of 56 atoms whose images lie 10.5 Å apart. There, at one mean-value k-point, away from Γ, VASP relaxed 13 defect structures with PBEsol, and then, with r²SCAN, the best at each charge that the defect held. A relaxation stops, often at its first step in the second functional, once it is predicted to gain under 4 meV more in the first or 8 meV in the second, and that gain is counted. One that runs out of steps may have up to 50 meV left. The size correction (after Kumagai and Oba) uses a static permittivity of 9.2 to 9.3 by axis.", "Only the nearest neighbours are listed, so longer bonds may be left out.", "The remaining notes are on the crystal's structure and ground state.", "The gap in r²SCAN is typically 20 to 30% too narrow, by our tests."], "caution": "Some of these results are doubtful; see the notes after them.", "values": {"host_band_gap_eV": 3.1, "stable_charges": [2, 0, -2], "transition_levels": [{"charges": "+2/0", "above_valence_band_eV": 1.72, "below_conduction_band_eV": 1.37}, {"charges": "0/-2", "above_valence_band_eV": 2.85, "below_conduction_band_eV": 0.24}]}, "structure": {"cell": {"a": 3.957, "c": 38.791}, "sites": [["Zn", "3a", 0, 0, 0], ["Zn", "3a", 0, 0, 0.2482], ["Zn", "3a", 0, 0, 0.4966], ["Zn", "3a", 0, 0, 0.7448], ["Se", "3a", 0, 0, 0.3114], ["Se", "3a", 0, 0, 0.5598], ["Se", "3a", 0, 0, 0.8081], ["S", "3a", 0, 0, 0.0602]], "relaxed_in": "r²SCAN", "starting_structure": "a calculated one from the Alexandria database"}, "ground_state": {"method": "r²SCAN", "program": "our DFT code", "energy_above_hull_meV_per_atom": 9, "magnetic_order": "none"}, "notes_on_the_results": {"notes": ["VASP then ran DD-RSH-CAM on six of the defect's structures and on the perfect cell, with the atoms held. Those are the states that were stable in r²SCAN or might become so, and the hybrid hasn't tested any other charge. The valence-band top is the perfect cell's highest level, moved by r²SCAN's step from its k-point to the true top, and the gap of 3.1 eV is DD-RSH-CAM's by our DFT code. DD-RSH-CAM's share of exact exchange falls from 100% at short range to 16% at long range, which is the inverse of the crystal's electronic permittivity, and is half way between at 0.4 Å.", "As the Fermi level rises through the gap, the defect's charge goes from +2 to 0, then −2. (+2/0) lies 1.72 eV above the valence-band top and 1.37 eV below the conduction-band bottom. It takes more than one electron at once (negative U), and there the charge +1 lies 0.46 eV higher. (0/−2) lies 2.85 eV above the valence-band top and 0.24 eV below the conduction-band bottom. It takes more than one electron at once (negative U), and there the charge −1 lies 0.12 eV higher.", "Counting from the valence-band top, the study from r²SCAN's energies, in HSE06's gap of 2.5 eV, has (+2/0) at 1.28 eV; (0/−2) at 2.27 eV. That puts (+2/0) 1.20 eV and (0/−2) 0.20 eV below HSE06's conduction-band bottom.", "At a charge of +2, its 4 nearest Zn (at first 2.33 to 2.39 Å away) move about 0.65 Å outwards. At a charge of 0, its 4 nearest Zn (at first 2.33 to 2.39 Å away) move by up to 0.5 Å outwards and 0.6 Å inwards. At a charge of −2, one Zn atom nearby moves 1.0 Å towards the site, and then has 1 Zn at 2.43 Å and 2 Se at 2.60 Å, while 2 other Zn atoms move 0.7 to 0.8 Å.", "That near the conduction-band bottom, and at so high a charge, (0/−2) may not lie in the gap at all, given the error of the correction for the cell's size."]}, "run_times": {"this_property": ["Our DFT code, r²SCAN DFPT permittivity and Born charges with their ground state (8 atoms, 100 k-points, further k-points of its own for the field's response): 20 s on 16 vCPUs (AMD EPYC).", "Our DFT code, RPA@r²SCAN dielectric matrix at one q-point with its ground state (8 atoms, 4 k-points, 732 empty bands, 150 eV screening cutoff): 11 s on 16 vCPUs (AMD EPYC).", "Our DFT code, DD-RSH-CAM single point (8 atoms, 64 k-points): 44 s on 16 vCPUs (AMD EPYC).", "Our DFT code, r²SCAN single point (8 atoms, 64 k-points): 6 s on 4 vCPUs (Intel Xeon Platinum 8488C).", "Our DFT code, HSE06 single point (8 atoms, 64 k-points): 29 s on 16 vCPUs (AMD EPYC).", "Our DFT code, r²SCAN single point with band energies (8 atoms, 121 k-points, bands at 4 k-points): 11 s on 4 vCPUs (Intel Xeon Platinum 8488C).", "Our DFT code, r²SCAN DFPT Γ-point phonons, permittivity and Born charges with their ground state (8 atoms, 100 k-points, further k-points of its own for the field's response): 3.2 min on 4 vCPUs (AMD EPYC 7R32).", "pydefect, finite-size charge corrections, 25 runs: 2 to 3 s each on 4 vCPUs, summing to 64 s.", "Its runs, timed or not, include those on the perfect crystal, and the semilocal search for the defect's structures."]}}